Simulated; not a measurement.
{"film": "amorphous In–Ga oxide (In:Ga = 2:1)", "defect": "one added H", "method": "Plane-wave PAW DFT in VASP 6.6.1, with the potentials In_d, Ga_d_GW, Zn, O and H, at 450 eV, in a periodic amorphous cell of about 72 metal atoms, made self-consistent at the one k-point (¼, ¼, ¼). Each run begins with a rough one in PBEsol, which in a charged cell gives a BRMIX warning, as it starts from neutral atoms. Every run is a single point at a structure that r²SCAN relaxed in our DFT code, in a cell that a learned potential had quenched. A defect's structure is a minimum from a search about one site. It needn't be the lowest there, nor its charge the stable one. The cell has one defect for about 100 O, and a uniform background cancels any charge. Its O are matched to the perfect film's by the least movement, which also names any vacant site, and a distance from the defect is from the nearest of that site and its H. r²SCAN and LAK are meta-GGAs, and HSE06 is a screened hybrid. A quadrupole coupling, as NMR sees it, is C_Q = eQV_zz/h, where V_zz is the largest principal value in size of the electric field gradient at the nucleus, with the atoms at rest and no spin. η is that tensor's asymmetry, from 0 to 1, and near 1 the sign of C_Q means little. Q is 2.85783 for ²H, −25.58 for ¹⁷O, 772 for ¹¹⁵In, 107 for ⁷¹Ga and 122 for ⁶⁷Zn, in mb (Pyykkö, Mol. Phys. 116, 1328, 2018), the last good to 8%. The cores are frozen, so their polarisation is left out. The atoms described are any H, any hydroxyl's O, the nearest metal to any H on metal and, where electrons are trapped, the nearby metal or pair of metals whose spheres gain most s electrons in r²SCAN. Beside an H, those must also match the metals that hold the electrons in our DFT code. If that leaves no O or no metal, the most changed one is added, which is that within 4 Å whose 1s level the defect moves most, up or down. In, Ga and Zn count as bonded to O within 2.65, 2.35 and 2.5 Å, and to H within 2.45, 2.2 and 2.25, and H to O within 1.3.", "film's_making": "The film is modelled by 8 cubic, periodic and stoichiometric cells of 180 atoms, with no surface and no hydrogen of their own. A learned potential cooled each from a melt, at 10 K/ps from 1,900 to 700 K, at no pressure. r²SCAN relaxed the cells to zero pressure, though a cube keeps a shear stress of about 1 GPa, and aged them: it put a vacancy (neutral, and +2) or a proton at each O, or a hydride beside each metal atom, relaxed, undid that and relaxed again, and kept any form that was over 0.04 eV lower with no O–O or metal–metal bond. A wider search can still find lower ones. A sputtered or ALD film isn't made so, and its structure may differ.", "known_errors": "Against PySCF's r²SCAN with all electrons in 11 small molecules, the gradients at In, Ga and Zn were on average 10 to 12% too small with the usual potentials, and 2 to 4% with semicore ones, which free the next s and p shells. With either they were about 4% too small at O, and 3% too large at H. In four cells of amorphous InGaZnO₄, semicore potentials raised In's by 10%, Ga's by 9% and Zn's by 4%. No value here is corrected for that. In five defects' cells with the usual potentials, a cutoff of 600 eV or four k-points moved an element's in r²SCAN by under 1% on average. No larger cell was tried, and no second code has repeated a film.", "lab_check": "Against seven measured couplings of Zn, Ga and O in crystalline oxides and hydroxides, r²SCAN's median miss was 20%, which misses our bar of 15%, LAK's 20% and HSE06's 18%. r²SCAN's were 20 to 26% too small at three Ga, 43% at the one Zn, and up to 17% too large at three O. With semicore potentials, which we tried afterwards, its median miss was 18%. We found none at In or H, or in a film.", "series": "Quadrupole couplings: added H atoms in amorphous In–Ga oxide (In:Ga = 2:1)", "cell": {"name": "cell 8, site 176", "atoms_with_no_defect": "In48 Ga24 O108", "side_Å": 13.11, "film's_density_g/cm³": 6.44}, "charge": "+1", "hydrogen_is": "a hydroxyl", "atoms_within_4_Å_of_the_defect_or_described_below,_by_their_numbers_in_this_cell,_xyz_in_Å": "H 180: 0.00 0.00 0.00; O 108: 0.79 -0.16 0.55; O 134: -1.83 0.21 -0.45; In 23: -0.18 -1.21 2.21; O 93: -0.70 -2.44 0.25; O 159: 0.69 2.10 -1.31; In 26: 1.94 1.88 0.38; In 19: -1.38 2.17 -0.96; In 39: 1.47 -2.38 -0.35; In 1: -1.93 -1.71 -1.28; O 137: 1.19 -1.41 -2.24; Ga 50: -2.83 0.53 1.11; O 176: -1.97 2.17 1.30; In 9: 1.87 0.64 -2.59; O 125: -2.26 -0.75 2.29; O 160: 3.29 0.80 -0.97; O 73: 0.19 0.62 3.47; O 145: 1.98 -1.46 2.70; O 76: -1.84 -0.88 -3.20; O 158: 0.68 3.47 1.45; In 15: -0.73 2.46 2.98; O 150: 3.49 -1.81 0.31; O 98: 3.22 1.28 1.93", "nuclei": [{"nucleus": "²H of atom 180", "is": "a hydroxyl's H", "neighbours_(and_how_many_O_each_metal_has)": "nearest O at 0.979 and 1.89 Å; its O has In at 2.19 Å (6 O), In at 2.34 Å (6 O), In at 2.49 Å (6 O)", "C_Q_MHz": {"r²SCAN": 0.251, "LAK": 0.25, "HSE06": 0.253}, "η": {"r²SCAN": 0.05, "LAK": 0.06, "HSE06": 0.05}}, {"nucleus": "¹⁷O of atom 108", "is": "a hydroxyl's O", "neighbours_(and_how_many_O_each_metal_has)": "In at 2.19 Å (6 O), In at 2.34 Å (6 O), In at 2.49 Å (6 O); H at 0.979 Å", "from_the_defect_Å": 0.98, "in_the_perfect_film": "In at 2.09 Å (6 O), In at 2.17 Å (6 O), In at 2.22 Å (6 O)", "moved_from_there_Å": 0.1, "in_the_perfect_film_in_r²SCAN": {"C_Q_MHz": 5.94, "η": 0.49}, "C_Q_MHz": {"r²SCAN": -4.58, "LAK": -4.96, "HSE06": -4.56}, "η": {"r²SCAN": 0.6, "LAK": 0.49, "HSE06": 0.66}}, {"nucleus": "¹¹⁵In of atom 23", "is": "the most changed metal within 4 Å", "neighbours": "O at 2.13, 2.16, 2.19, 2.22, 2.25 and 2.37 Å; nearest metal In at 3.26 Å", "from_the_defect_Å": 2.53, "in_the_perfect_film": "O at 2.09, 2.15, 2.22, 2.25, 2.28 and 2.42 Å; nearest metal In at 3.13 Å", "moved_from_there_Å": 0.12, "in_the_perfect_film_in_r²SCAN": {"C_Q_MHz": -233, "η": 0.83}, "C_Q_MHz": {"r²SCAN": 180, "LAK": 177, "HSE06": 190}, "η": {"r²SCAN": 0.48, "LAK": 0.48, "HSE06": 0.47}}], "other_atoms_within_4_Å": {"columns": "the atom (and its neighbours), its distance from the defect in Å, C_Q in MHz in the perfect film in r²SCAN, the same here in r²SCAN, LAK and HSE06, and η here in r²SCAN", "rows": ["O 134 (In2Ga) 1.89 5.41 4.39 4.12 4.58 0.53", "O 93 (In4) 2.56 2.24 -2.14 -2.02 -2.23 0.74", "O 159 (In4) 2.57 -1.71 1.69 1.53 1.82 0.86", "In 26 (6 O) 2.73 -214 -244 -244 -259 0.57", "In 19 (5 O) 2.74 -251 -200 -198 -210 0.52", "In 39 (6 O) 2.82 -123 202 200 214 0.09", "In 1 (5 O) 2.88 216 205 203 214 0.61", "O 137 (In4) 2.90 1.50 1.89 1.71 2.02 0.53", "Ga 50 (4 O) 3.09 14.7 15.6 15.7 16.2 0.58", "O 176 (In2Ga) 3.20 4.40 4.42 4.17 4.64 0.61", "In 9 (6 O) 3.26 215 208 206 220 0.30", "O 125 (InGa2) 3.30 5.29 5.34 4.93 5.61 0.10", "O 160 (In4) 3.52 -3.70 -3.70 -3.51 -3.85 0.65", "O 73 (In4) 3.53 1.93 2.14 1.99 2.26 0.39", "O 145 (In3Ga) 3.65 2.85 2.79 2.72 2.81 0.96", "O 76 (In2Ga) 3.79 5.34 5.44 5.08 5.69 0.68", "O 158 (In3Ga) 3.82 -3.40 -3.42 -3.36 -3.47 0.71", "In 15 (5 O) 3.93 151 160 158 169 0.97", "O 150 (In2Ga2) 3.95 2.50 2.78 2.66 2.88 0.71", "O 98 (In4) 3.97 2.73 2.73 2.59 2.86 0.55"]}, "run_times": ["r²SCAN ground state, with core levels and field gradients, in VASP, 2 runs (180 to 181 atoms): 540 to 670 s each on 16 vCPUs (Intel Xeon).", "LAK ground state, with core levels and field gradients, in VASP (181 atoms): 1,103 s on 16 vCPUs (AMD EPYC).", "HSE06 ground state, with core levels and field gradients, in VASP (181 atoms): 2,959 s on 16 vCPUs (Intel Xeon)."]}